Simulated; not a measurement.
{"formula": "Sr6ScCr(BO3)6", "space_group": "R-3", "property": "band gap and magnetic moments under pressure", "method": {"name": "r²SCAN+U (U = 1 eV on Cr), from cells of slightly less and more volume with the shape and atoms relaxed, at 0 K", "program": "dft", "known_error": "In our tests of r²SCAN on nine mostly stiff crystals without moments, the gap's dE/d ln V was on average 1.0 eV from the measured one and its dE/dP 7 meV per GPa, though a soft crystal's error per GPa can be many times that, and those tests say nothing of a magnet's slopes."}, "notes": ["The remaining notes are on the crystal's structure and ground state.", "In our tests on oxides, the gap in r²SCAN with a U missed measured ones by 0.5 eV on average, and was about as often too wide as too narrow.", "r²SCAN+U can choose the wrong magnetic order, or give one to a crystal that really has none."], "caution": "The crystal's structure or ground state is in some doubt; see the notes after the results.", "values": {"gap_slope_with_pressure_meV_per_GPa": 14.6, "gap_slope_with_log_volume_eV": -1.39, "least_direct_gap_slope_with_log_volume_eV": -1.21, "log_moment_slope_with_log_volume": 0.07, "hydrostatic_bulk_modulus_GPa": 95.2}, "structure": {"cell": {"a": 12.069, "c": 9.062}, "sites": [["Sr", "18f", 0.0409, 0.4722, 0.3053], ["Sc", "3a", 0, 0, 0], ["Cr", "3b", 0, 0, 0.5], ["B", "18f", 0.0559, 0.1887, 0.2361], ["O", "18f", 0.0093, 0.2644, 0.1874], ["O", "18f", 0.0294, 0.8767, 0.1425], ["O", "18f", 0.0463, 0.1575, 0.3846]], "relaxed_in": "r²SCAN+U (U = 1 eV on Cr)", "starting_structure": "a calculated one from the Materials Cloud three-dimensional crystals database, as copied in the data set Massive Atomic Diversity"}, "ground_state": {"method": "r²SCAN+U", "program": "dft", "energy_above_hull_meV_per_atom": 0, "band_gap_eV": 3.88, "magnetic_order": "ferromagnetic", "kind_of_order_is_decided_in_this_method": false}, "notes_on_the_results": {"notes": ["With 2% less and more volume (steps of 0.02 in ln V), and the shape and atoms relaxed, in the same magnetic order, the pressure changes by +2.00 and −1.81 GPa, which is a bulk modulus of 95.2 GPa. Each 1% of volume changes a by 0.40% and c by 0.19%.", "The r²SCAN+U gap changes by +28 meV when squeezed and by −28 meV when stretched, so dE/d ln V is −1.39 eV and dE/dP is 14.6 meV per GPa.", "The least direct gap changes by +24 meV when squeezed and by −24 meV when stretched, so its dE/d ln V is −1.21 eV and its dE/dP is 12.8 meV per GPa.", "The integral of the spin density's size, which is 0.10 μB per atom, changes by −0.13% when squeezed and by +0.14% when stretched, so d ln m/d ln V is 0.07. The net moment doesn't change.", "The remaining notes are on the crystal's structure and ground state.", "The magnetic order is undecided, since the lowest states are too close to rank with confidence. The spins lie 7.6 Å or more apart and hardly couple, so they would be paramagnetic at all but the lowest temperatures."]}, "run_times": {"this_property": ["r²SCAN+U relaxation in a fixed cell, 5 runs (32 atoms, 100 k-points, spin-polarised): from 21 s (1 step) to 50 s (6 steps) on 16 vCPUs (AMD EPYC), summing to 2.8 min.", "r²SCAN+U single point with band energies, 3 runs (32 atoms, 100 k-points, bands at 16 k-points, spin-polarised): 21 to 23 s each on 16 vCPUs (AMD EPYC), summing to 65 s.", "Together these used 61 vCPU-minutes."]}}